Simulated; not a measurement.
{"formula": "Mg2RhBi5", "space_group": "Cmcm", "property": "Bader charges", "method": {"name": "r²SCAN+rVV10, with Bader's analysis of the density", "program": "our DFT code", "known_error": "In our tests on over 100 crystals, our DFT code's and VASP's mean charges of an element differed by 0.01 e in the median, and by about 0.3 e at most, in perchlorates, where our DFT code's match a calculation with all the electrons."}, "notes": ["Sites are numbered by element in the order of the structure's list, and are given only where an element's atoms differ by 0.05 e or more.", "A Bader charge is not an oxidation state: in a salt it's usually smaller, and in an alloy it also counts how the atoms share the space.", "Our own script averages the atoms' charges, and gives any maximum of the density on a bond between two like atoms of a non-metal or metalloid to those atoms.", "Electrons between the atoms, as in an electride, count as an atom's unless the density has a maximum there.", "The values leave out spin–orbit coupling."], "values": {"mean_charges_e": {"Mg": 1.52, "Rh": -1.43, "Bi": -0.32}, "charges_of_unlike_sites_e": {"Bi1": -0.16, "Bi2": -0.73, "Bi3": 0.0}, "mean_basin_volumes_Å3": {"Mg": 7.4, "Rh": 25.5, "Bi": 35.8}}, "structure": {"cell": {"a": 4.255, "b": 9.234, "c": 22.318}, "sites": [["Mg", "8f", 0, 0.2332, 0.1779], ["Rh", "4c", 0, 0.819, 0.25], ["Bi", "4c", 0, 0.5257, 0.25], ["Bi", "8f", 0, 0.0687, 0.6303], ["Bi", "8f", 0, 0.3373, 0.5346]], "relaxed_in": "r²SCAN+rVV10", "starting_structure": "a calculated one from the Alexandria database"}, "ground_state": {"method": "r²SCAN+rVV10", "program": "our DFT code", "energy_above_hull_meV_per_atom": 104, "magnetic_order": "none"}, "run_times": {"this_property": ["Our DFT code, r²SCAN+rVV10 single point with Bader charges (16 atoms, 288 k-points): 96 s on 16 vCPUs (Intel Xeon)."]}}